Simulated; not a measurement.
{"formula": "Na2Hg3S4", "space_group": "Pbca", "property": "orbital make-up of the electronic states", "method": {"name": "r²SCAN, with Löwdin's projections of the states", "program": "our DFT code", "known_error": "In our tests on 61 crystals, our DFT code and VASP agreed within 0.05 eV on a centre and 1 point on a share nine times in ten, but another choice of orbitals often changes a share by 10 to 60% of itself, and typically moves a centre by 0.1 eV, or by 0.3 for an early metal's d and 0.7 for a metal's p."}, "notes": ["Our DFT code projects the states on free atoms' orbitals, made orthogonal by Löwdin's method, and our own script averages over energy, so counts and shares are approximate.", "A shell's centre is the mean energy of the middle 80% of its filled states, over all its element's atoms, and its marks are the means around their 10% and 90% points. Its count includes its share of the bonds, so a formally empty shell has one too.", "Energies are from the valence-band top, and states are counted down to −17 eV. A shell may have gaps between its marks, so its centre is a mean and needn't be a level. Weight in a distant band can pull a mark far out, and the centre too.", "The shares of the highest filled and the lowest empty state are means over any states that are degenerate with them. Those within 0.3 eV can differ, since a flatter band nearby can outweigh that state.", "These states are calculated without spin–orbit coupling, which would split Hg 5d.", "The remaining notes are on the crystal's structure and ground state.", "The gap in r²SCAN is typically 20 to 30% too narrow, by our tests."], "caution": "Some of these results are doubtful; see the notes after them.", "values": {"filled_shells": {"Hg 5d": {"electrons_per_atom": 9.9, "centre_eV": -6.35, "lower_mark_eV": -6.9, "upper_mark_eV": -5.3}, "S 3p": {"electrons_per_atom": 5.1, "centre_eV": -1.88, "lower_mark_eV": -5.2, "upper_mark_eV": -0.5}}, "shares_within_0.3_eV_of_the_valence_band_top_percent": {"S 3p": 88, "Hg 5d": 9, "the rest": 3}, "shares_within_0.3_eV_of_the_conduction_band_bottom_percent": {"S 3p": 41, "Hg 5d": 6, "the rest": 53}, "shares_of_the_highest_filled_state_percent": {"S 3p": 88, "Hg 5d": 10, "the rest": 3}, "shares_of_the_lowest_empty_state_percent": {"S 3p": 41, "Hg 5d": 8, "the rest": 52}}, "structure": {"cell": {"a": 7.444, "b": 14.014, "c": 8.293}, "sites": [["Na", "8c", 0.0664, 0.108, 0.3813], ["Hg", "4a", 0, 0, 0], ["Hg", "8c", 0.2325, 0.6917, 0.7273], ["S", "8c", 0.0104, 0.7317, 0.3984], ["S", "8c", 0.2372, 0.0154, 0.6554]], "relaxed_in": "r²SCAN", "starting_structure": "a calculated one from the Materials Project"}, "ground_state": {"method": "r²SCAN", "program": "our DFT code", "energy_above_hull_meV_per_atom": 0, "magnetic_order": "none"}, "notes_on_the_results": {"notes": ["The rest of the states lies in shells that aren't named, such as most elements' outer s, or in no orbital, as between the atoms. At the conduction-band bottom it is so large that the named shells are a poor description. Most metals' empty p shells aren't projected on, so their neighbours' counts and shares take in part of that weight."]}, "run_times": {"this_property": ["Our DFT code, r²SCAN single point with density of states (36 atoms, 36 k-points, 224-point k-mesh for the density of states): 99 s on 16 vCPUs (AMD EPYC)."]}}